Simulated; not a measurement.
{"fragment": "SiH3", "formula": "SiH3", "covered_by": "CH3*, 10 in the cell, or 7.4 a nm²", "face": "Mo₃Si(110)", "about": "Part of a network of reactions for the thermal atomic layer deposition of Mo3Si on itself. The slab was cut from the crystal at rev-vdW-DF2's lattice (a = 4.891 Å), and is 6.7 Å thick, with its lowest 44% of atoms held and Si outermost. In rev-vdW-DF2 it had the lowest surface energy of 15 endings of 5 low-index faces that aren't polar, each in its smallest cell, at chemical potentials midway between those of the film's equilibria with its two neighbouring solids. In rev-vdW-DF2's tests of this slab with Cl, CO and an adatom, a finer k-mesh than the energies' moved an energy of adsorption by up to 0.008 eV (0.5%), a wider cell (where the site was the same) by 0.005 eV (0.3%), and more held layers by 0.05 eV (3.1%), where the percentages are of those energies' mean size.", "method": "Plane-wave PAW DFT in our DFT code. rev-vdW-DF2 made the structures and vibrations, from starts that learned potentials proposed, and r²SCAN+rVV10, optB88-vdW and RPBE are single points on those structures. optB88-vdW is close kin to rev-vdW-DF2, so their agreement shows little. RPBE has no dispersion, so it binds large fragments too weakly, to the slab and to each other. A star marks what is adsorbed. Energies are electronic, with no zero-point energy unless they say so. PET-MAD ran with D3 dispersion. The slab is Mo48Si24, with its lowest 32 atoms held, in a cell of 1.35 nm² by 22.5 Å, with a dipole correction. Its k-mesh is 2×2 shifted for structures and 3×3 shifted for energies, which are extrapolated from a Gaussian smearing of 0.2 eV. Each energy had a search for lower electronic states. rev-vdW-DF2's also tested for a magnet, and the other methods have spin only where it found one. In a bond or a structure the slab's atoms are marked (s) and the layer's (l), and z is from the slab's highest atom under the layer alone. Atoms count as bonded within 1.22 times the sum of their covalent radii plus 0.1 Å, and hollows of different stacking aren't told apart. Wavenumbers are with the slab held still, so by the reduced mass the stretch of a bond to one of its atoms is too low, by up to about half where that atom is much the lighter. The layer is held still too, so the stretch of a heavy atom's bond to one of its light atoms can be several times too low. The layer's copies are spectators, and whatever the equation names is added to them. Every structure has that same count, which stay whole on the slab but are arranged anew, and its energy is taken against the layer alone, as its own search arranged it, which needn't be the lowest way. What is added can squeeze the spectators into the rest of a small cell, which can cost more than on a wide face at this coverage. Only a metal atom that is added, bare or in a complex, may bond to spectators, and not if one of its ligands is their like. Any other bond to one counts as another species, and so as another step. Whether such a layer would form, or last at a process's temperature, isn't tested here.", "the_layer_alone_in_rev-vdW-DF2": {"copies_by_their_bonds": {"C to 1 Si": 8, "C to 1 Mo": 2}}, "known_errors": ["Against 9 binding energies of H, O and small molecules on Ru, Rh and Ir, derived from measurements, the mean absolute error was 0.33 eV (29% of the mean size) in rev-vdW-DF2, 0.49 (43%) in r²SCAN+rVV10, 0.33 (29%) in optB88-vdW and 0.29 (25%) in RPBE. In rev-vdW-DF2, all of them were too strong. RPBE's error is mostly that of NH₃ and two alkanes, which it binds too weakly or not at all. In rev-vdW-DF2, 7 differences between them of over 0.2 eV (0.61 on average) were 25% off, and 100% had the right sign. So rev-vdW-DF2 missed our pass mark (0.2 eV and 25%, with differences under 50% off and 85% right in sign). Trends between faces are barely tested. No measured case had a halogen, a precursor or a large ligand, or was on Mo or a compound.", "That check is of clean faces. Among spectators only two values were checked, water's binding among O on Ru and CO's barrier to burning among O on Rh (with 0.44 of a layer, against the measured 0.5), and the mean absolute error was 0.18 eV (20% of the mean size) in rev-vdW-DF2, 0.33 (37%) in r²SCAN+rVV10, 0.18 (21%) in optB88-vdW and 0.27 (30%) in RPBE. These are too few for a pass.", "A lower arrangement may exist. A fragment that is no step's reactant has seldom had such a start.", "Of 161 random states and tops on covered faces, a search twice as long from another seed found one lower by over 0.1 eV for 29 (18%), by 1.12 eV at most, and only a higher one for 25. It found one for 1 of the 2 that had none.", "In 14 random cases with no spin in the narrower cells, VASP's r²SCAN+rVV10 gave the saddles' heights over their two ends within 0.008 eV of this program's on average (1.0% of their mean size), and 0.04 eV at worst."], "search": "The learned potential PET-MAD relaxed 64 starts, and then 32 changes to the lowest. Some were set aside, as a spectator rose out of contact with the slab (5 starts). Another learned potential relaxed the lowest again. DFT relaxed 4 of the proposed structures.", "reaction": "SiH4(g) → SiH3* + 0.5 H2(g)", "its_energy_eV": {"covered": {"rev-vdW-DF2": -0.41, "r²SCAN+rVV10": -0.5, "optB88-vdW": -0.24, "RPBE": 0.39, "range": "0.89 eV, 231% of their mean size (0.26 eV without RPBE)", "signs": "differ, but only by RPBE's"}, "clean": {"rev-vdW-DF2": -1.18, "r²SCAN+rVV10": -1.31, "optB88-vdW": -0.98, "RPBE": -0.67}}, "rise_from_the_clean_face_eV": {"rev-vdW-DF2": 0.77, "r²SCAN+rVV10": 0.81, "optB88-vdW": 0.75, "RPBE": 1.07, "range": "0.32 eV, 38% of their mean size (0.06 eV without RPBE)", "signs": "agree"}, "in_rev-vdW-DF2": {"bonded": "Si to 2 Mo and 2 Si; H to 1 Mo (×2)", "bonded_on_the_clean_face": "Si to 2 Mo and 2 Si; H to 1 Mo (×2)", "bonds_to_the_slab_Å": {"Si1–Mo(s)": [2.43, 2.44], "Si1–Si(s)": [2.56, 2.56], "H2–Mo(s)": [1.79], "H4–Mo(s)": [1.79]}, "own_bonds_Å": {"Si1–H2": 1.77, "Si1–H3": 1.48, "Si1–H4": 1.77}, "bader_charge_e": -0.34, "bader_charges_e": {"Si1": 1.16, "H2": -0.44, "H3": -0.62, "H4": -0.44}, "work_function_eV": {"the_layer_alone": 4.22, "with_it": 4.13}, "wavenumbers_cm-1": "204 216 369 450 495 650 664 882 936 1643 1653 2182", "to_the_nearest_spectators_Å": ["H4–C(l) 2.73", "H2–C(l) 2.73", "Si1–C(l) 2.85"], "structure_Å": "Si1 0.00 0.00 1.18; H2 0.60 -1.66 1.09; H3 0.00 0.00 2.67; H4 -0.60 1.67 1.09; Mo(s) 0.42 -1.51 -0.68; Mo(s) -0.42 1.51 -0.68; Si(s) -2.13 -0.76 -0.02; Si(s) 2.13 0.76 -0.02; C(l) -2.12 3.79 1.90; C(l) 2.11 -3.79 1.90; C(l) -2.61 -0.91 1.87"}, "run_times": ["a search for a fragment's layers with the learned potential PET-MAD (168 atoms): 8,028 s on 16 vCPUs (AMD EPYC).", "anneals by molecular dynamics, and relaxations with a learned potential, and not DFT (112 atoms): 88 s on one shared H100.", "relaxations with a learned potential, and not DFT, 2 runs (112 to 116 atoms): 1 to 2 s each on one shared H100.", "rev-vdW-DF2 relaxation of a slab in our DFT code, 9 runs (112 to 116 atoms): 105 to 319 s each on 16 vCPUs (AMD EPYC, Intel Xeon).", "rev-vdW-DF2 single point on a slab in our DFT code, with a search for lower electronic states, 5 runs (112 to 116 atoms): 31 to 681 s each on 16 vCPUs (AMD EPYC, Intel Xeon).", "a search for a fragment's poses with the learned potential PET-MAD (76 atoms): 140 s on 16 vCPUs (AMD EPYC).", "a search for a fragment's poses among spectators with the learned potential PET-MAD (116 atoms): 733 s on 16 vCPUs (Intel Xeon).", "r²SCAN+rVV10 single point on a slab in our DFT code, with a search for lower electronic states, 3 runs (112 to 116 atoms): 139 to 223 s each on 16 vCPUs (AMD EPYC, Intel Xeon).", "optB88-vdW single point on a slab in our DFT code, with a search for lower electronic states, 3 runs (112 to 116 atoms): 62 to 116 s each on 16 vCPUs (AMD EPYC, Intel Xeon).", "RPBE single point on a slab in our DFT code, with a search for lower electronic states, 3 runs (112 to 116 atoms): 57 to 120 s each on 16 vCPUs (AMD EPYC, Intel Xeon).", "rev-vdW-DF2 force constants of an adsorbate by finite differences in our DFT code (116 atoms): 512 s on 16 vCPUs (Intel Xeon)."]}